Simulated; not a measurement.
{"formula": "ScPdPt6", "space_group": "P4/mmm", "property": "orbital make-up of the electronic states", "method": {"name": "r²SCAN, with Löwdin's projections of the states", "program": "our DFT code", "known_error": "In our tests on 61 crystals, our DFT code and VASP agreed within 0.05 eV on a centre and 1 point on a share nine times in ten, but another choice of orbitals often changes a share by 10 to 60% of itself, and typically moves a centre by 0.1 eV, or by 0.3 for an early metal's d and 0.7 for a metal's p."}, "notes": ["Our DFT code projects the states on free atoms' orbitals, made orthogonal by Löwdin's method, and our own script averages over energy, so counts and shares are approximate.", "A shell's centre is the mean energy of the middle 80% of its filled states, over all its element's atoms, and its marks are the means around their 10% and 90% points. Its count includes its share of the bonds, so a formally empty shell has one too.", "Energies are from the Fermi level, and states are counted down to −12 eV, or −17 for Sc 3d. A shell may have gaps between its marks, so its centre is a mean and needn't be a level. Weight in a distant band can pull a mark far out, and the centre too.", "Densities of states are of both spins, and are converged to about 5%, except beside narrow peaks and in dips. Those at the Fermi level are averaged over about 0.1 eV, so beside a steep edge they take in its tail.", "The rest of the states lies in shells that aren't named, such as most elements' outer s, or in no orbital, as between the atoms. Most metals' empty p shells aren't projected on, so their neighbours' counts and shares take in part of that weight.", "The d shell of Sc is wide enough to take in part of the neighbours' states, so its weight in the filled states and at the Fermi level can be too high.", "These states are calculated without spin–orbit coupling, which would split Pt 5d."], "values": {"filled_shells": {"Sc 3d": {"electrons_per_atom": 1.8, "centre_eV": -3.23, "lower_mark_eV": -5.9, "upper_mark_eV": -0.8}, "Pd 4d": {"electrons_per_atom": 9.3, "centre_eV": -2.58, "lower_mark_eV": -5.4, "upper_mark_eV": -0.5}, "Pt 5d": {"electrons_per_atom": 8.9, "centre_eV": -3.36, "lower_mark_eV": -5.7, "upper_mark_eV": -0.9}}, "states_at_the_fermi_level_per_eV_per_atom": 1.03, "mean_states_per_eV_per_atom_in_ranges_from_the_fermi_level": {"−1.5 to 0 eV": 1.12, "−0.3 to 0 eV": 1.01, "0 to 0.3 eV": 0.87, "0 to 1.5 eV": 0.41}, "shares_at_the_fermi_level_percent": {"Pt 5d": 78, "Pd 4d": 10, "Sc 3d": 2, "the rest": 10}, "states_at_the_fermi_level_per_eV_per_atom_of_its_element": {"Sc 3d": 0.2, "Pd 4d": 0.83, "Pt 5d": 1.07}}, "structure": {"cell": {"a": 3.932, "c": 8.009}, "sites": [["Sc", "1a", 0, 0, 0], ["Pd", "1b", 0, 0, 0.5], ["Pt", "1c", 0.5, 0.5, 0], ["Pt", "1d", 0.5, 0.5, 0.5], ["Pt", "4i", 0, 0.5, 0.2493]], "relaxed_in": "r²SCAN", "starting_structure": "a calculated one from the Alexandria database"}, "ground_state": {"method": "r²SCAN", "program": "our DFT code", "energy_above_hull_meV_per_atom": 5, "magnetic_order": "none"}, "notes_on_the_results": {"notes": ["Within 1.5 eV of the Fermi level the density of states, per eV and atom and averaged over about 0.1 eV, is highest (1.41) at −0.60 eV. Within 1.5 eV of the Fermi level it is lowest (0.13) at the upper end of that range."]}, "run_times": {"this_property": ["Our DFT code, r²SCAN single point with density of states (8 atoms, 405 k-points, 2,312-point k-mesh for the density of states): 16 s on 16 vCPUs (AMD EPYC)."]}}